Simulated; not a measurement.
{"formula": "LiInTeS", "space_group": "Cc", "property": "spin–orbit splittings at the band edges", "method": {"name": "r²SCAN with spin–orbit coupling", "program": "dft", "known_error": "In our tests on 11 semiconductors with no atom heavier than tellurium, r²SCAN's split-off energies were typically 5% under the measured ones (in Carrier and Wei, arXiv:cond-mat/0403409), while its gaps are usually too narrow, and its spin splittings have had only one test against measurement (Sakano et al., arXiv:1205.3005)."}, "notes": ["The bands, and so the gap, were made self-consistent with spin–orbit coupling, with no atom moved.", "Coordinates of k are in the reciprocal axes of the conventional cell.", "The remaining notes are on the crystal's structure and ground state.", "The gap in r²SCAN+rVV10 is typically 20 to 30% too narrow, by our tests."], "caution": "Some of these results are doubtful; see the notes after them.", "structure": {"cell": {"a": 8.57, "b": 8.582, "c": 7.214, "beta": 125.02}, "sites": [["Li", "4a", 0, 0.1574, 0], ["In", "4a", 0.0437, 0.3868, 0.5018], ["Te", "4a", 0.1485, 0.1146, 0.7517], ["S", "4a", 0.1568, 0.3779, 0.251]], "relaxed_in": "r²SCAN+rVV10", "starting_structure": "a calculated one from the Open Quantum Materials Database"}, "values": {"r²SCAN_gap_without_the_coupling_eV": 2.0, "r²SCAN_gap_with_the_coupling_eV": 1.91, "valence_top_at": "near k = (0.01, 0.04, 0)", "conduction_bottom_at": "near k = (0, 0.01, 0.01)", "valence_spin_splitting_meV": 12, "valence_spin_splitting_coefficient_α_eV_Å": 0.3, "conduction_spin_splitting_meV": 15, "conduction_spin_splitting_coefficient_α_eV_Å": 0.47}, "ground_state": {"method": "r²SCAN+rVV10", "program": "dft", "energy_above_hull_meV_per_atom": 19, "magnetic_order": "none"}, "notes_on_the_results": {"notes": ["Without the coupling, the valence edge at Γ has three levels within 514 meV. With it, the second pair of levels there lies 363 meV lower than the first, and the third 800 meV lower. The closest fit to one threefold level has a split-off energy of 512 meV. That doesn't count as a value, since levels so far apart may be unrelated, and fit by chance.", "Without the coupling, the conduction edge isn't a threefold level that lies clear of the other bands, so it gets no split-off energy.", "Spins at the valence edge: the band's two branches lie 12 meV apart. The edge lies 0.030 Å⁻¹ from Γ, where time reversal makes them meet, and 2.8 meV higher than the band there. Near Γ they part by 2αk, with a linear coefficient α of 0.30 eV Å along [1 0 3], 0.21 along [0 1 0], and next to nothing at right angles to both. The edge's offset is partly in a direction with less splitting, and parts the levels only as 0.020 Å⁻¹ would at the largest α. The spins circle round the point at right angles to k, in Rashba's pattern. Their component along any one axis makes up at most 66% of their squared length, with each direction of k weighted by its splitting squared. Rashba's pattern makes up 88% of the spins' squared length, with the same weights.", "Spins at the conduction edge: the band's two branches lie 15 meV apart. The edge lies 0.016 Å⁻¹ from Γ, where time reversal makes them meet, and 3.9 meV lower than the band there. Near Γ they part by 2αk, with a linear coefficient α of 0.47 eV Å roughly along [1 0 3], 0.39 along [0 1 0], and next to nothing at right angles to both. The spins circle round the point at right angles to k, in Rashba's pattern. Their component along any one axis makes up at most 59% of their squared length, with each direction of k weighted by its splitting squared. Rashba's pattern makes up 97% of the spins' squared length, with the same weights."]}, "run_times": {"this_property": ["r²SCAN single point, 2 runs (8 atoms): 10 s (45 k-points) and 19 s (180 k-points) on 4 vCPUs (Intel Xeon).", "r²SCAN single point with band energies, 2 runs (8 atoms, 45 k-points): 5 s (bands at 5 k-points) and 52 s (bands at 106 k-points) on 4 vCPUs.", "r²SCAN+SOC single point with band energies (8 atoms, 45 k-points, with a search for the band edges over many further k-points): 32 s on 16 vCPUs (Intel Xeon).", "Together these used 14 vCPU-minutes."]}}